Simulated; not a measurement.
{"formula": "ZnIn2Te4", "space_group": "I-4", "property": "an insulator's gap by self-consistent GW, the same whatever the starting functional", "method": {"name": "QSGW, starting from the crystal as relaxed in r²SCAN+rVV10", "program": "VASP 6.6.1; our DFT code", "as_run": ["QSGW, by VASP on top of our DFT code's G₀W₀, on the structure that r²SCAN+rVV10 relaxed in our DFT code, without spin–orbit coupling or phonons. Starting from HSE06, the levels and orbitals are iterated in both G and the screening."], "by_quantity": ["band gap, least direct gap: QSGW"], "in_general": "Quasiparticle self-consistent GW iterates the levels and orbitals until they reproduce themselves, so it doesn't depend on the starting functional. Its screening lacks the attraction between electrons and holes and is too weak, so its gaps were 0.55 eV wider than measured ones on average over 154 crystals (Großmann and colleagues, 2025). Spin–orbit coupling and phonons, which both narrow gaps, are left out. Our DFT code calculates the first step and VASP the further cycles. Our own scripts extrapolate the first step in plane waves and k-points, add the cycles' change, corrected for their coarse mesh, and interpolate onto denser bands."}, "notes": ["QSGW, by VASP on top of our DFT code's G₀W₀, on the structure that r²SCAN+rVV10 relaxed in our DFT code, without spin–orbit coupling or phonons. Starting from HSE06, the levels and orbitals are iterated in both G and the screening."], "structure": {"cell": {"a": 6.157, "c": 12.335}, "sites": [["Zn", "2a", 0, 0, 0], ["In", "2b", 0, 0, 0.5], ["In", "2c", 0, 0.5, 0.25], ["Te", "8g", 0.2134, 0.2648, 0.8676]], "relaxed_in": "r²SCAN+rVV10", "starting_structure": "a calculated one from the Materials Project"}, "values": {"band_gap_by_QSGW_in_eV": 2.17, "least_direct_gap_by_QSGW_in_eV": 2.17}, "notes_on_the_results": {"notes": ["Band gap by QSGW: 2.17 eV, direct, at Γ.", "Between the two edge states HSE06 gives a gap of 1.73 eV, one step of GW from it gives 2.06 and QSGW gives 2.17.", "Spin–orbit coupling narrows r²SCAN's gap by 0.27 eV, which isn't included."], "on_the_method": {"caveats": ["The numerical error is about ±0.08 eV, its largest part from the first step's extrapolations."], "uncertainty_of_the_calculation": {"band gap": "0.08 eV"}}}, "run_times": {"this_calculation": ["Our DFT code, G₀W₀@HSE06 quasiparticle energies with their ground state, 2 runs (7 atoms, 582 bands, 100 eV screening cutoff): 43 s (32 k-points) and 1.7 min (4×4×4 k-mesh) on 16 vCPUs (AMD EPYC).", "Our DFT code, G₀W₀@r²SCAN quasiparticle energies with their ground state, 3 runs (7 atoms, 4 k-points): from 14 s (582 bands, 100 eV screening cutoff) to 44 s (1,188 bands, 165 eV screening cutoff) on 4 vCPUs, summing to 84 s.", "Our DFT code, G₀W₀@r²SCAN quasiparticle energies with their ground state (7 atoms, 4 k-points, 2,289 bands, 260 eV screening cutoff): 56 s on 16 vCPUs (AMD EPYC).", "Our DFT code, r²SCAN+rVV10 single point with band energies (7 atoms, 36 k-points, bands at 11 k-points): 5 s on 4 vCPUs (AMD EPYC 9R45).", "Our DFT code, r²SCAN single point, 2 runs (7 atoms): 5 s (36 k-points) and 62 s (200 k-points) on 4 vCPUs.", "Our DFT code, r²SCAN single point with band energies, 2 runs (7 atoms, 36 k-points): 14 s (bands at 18 k-points) and 30 s (bands at 62 k-points) on 4 vCPUs.", "Our DFT code, r²SCAN+SOC single point with band energies (7 atoms, 36 k-points, with a search for the band edges over many further k-points): 6 s on 16 vCPUs (AMD EPYC)."]}}